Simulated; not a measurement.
{"formula": "Ba3(PO4)2", "space_group": "R-3m", "property": "point defect", "of": {"defect": "Sr on Ba's site", "site": ["Ba", "3a", 0, 0, 0]}, "method": {"name": "HSE06 supercell at one k-point, with the atoms held where r²SCAN left them after a search in PBEsol, and corrected for its size", "program": "VASP 6.6.1, with our DFT code for the band gap and the permittivities, and pydefect 0.10.1 for the correction", "known_error": "This sort of defect wasn't checked systematically, but donors' levels deeper than 0.1 eV were 0.3 eV from measured ones on average, and anion vacancies' 0.5 eV."}, "notes": ["An electron that might trap itself beside it wasn't sought.", "The remaining notes are on the crystal's structure and ground state.", "The gap in r²SCAN is typically 20 to 30% too narrow, by our tests."], "caution": "Some of these results are doubtful; see the notes after them.", "structure": {"cell": {"a": 5.613, "c": 21.063}, "sites": [["Ba", "3a", 0, 0, 0], ["Ba", "6c", 0, 0, 0.2088], ["P", "6c", 0, 0, 0.4075], ["O", "6c", 0, 0, 0.3345], ["O", "18h", 0.1501, 0.8499, 0.5674]], "relaxed_in": "r²SCAN", "starting_structure": "a measured one from the Crystallography Open Database"}, "values": {"stable_charges": null, "transition_levels": null}, "ground_state": {"method": "r²SCAN", "program": "our DFT code", "energy_above_hull_meV_per_atom": 0, "magnetic_order": "none"}, "notes_on_the_results": {"notes": ["Charges from +4 to −2 were calculated, in a supercell of 52 atoms whose images lie 9.6 Å apart. There, at one mean-value k-point, away from Γ, VASP relaxed 24 defect structures with PBEsol, and then, with r²SCAN, the best at each charge that the defect held. A relaxation stops, often at its first step in the second functional, once it is predicted to gain under 4 meV more in the first or 8 meV in the second, and that gain is counted. One that runs out of steps may have up to 50 meV left. The size correction (after Kumagai and Oba) uses a static permittivity of 9.8 to 15.7 by axis. Of two sites it is on the one that is lowest at a charge of 0, by 0.06 eV in PBEsol. Its other charges were started only there, and on another site its levels may differ.", "VASP then ran HSE06 on four of the defect's structures and on the perfect cell, with the atoms held. Those are the states that were stable in r²SCAN or might become so, and the hybrid hasn't tested any other charge. The valence-band top is the perfect cell's highest level, moved by r²SCAN's step from its k-point to the true top, and the gap of 7.0 eV is HSE06's by our DFT code.", "Its levels in HSE06 aren't settled, since the study in r²SCAN, with self-interaction taken out, traps a hole on it, and the hybrid binds it less than that study does, and by under 0.6 eV if at all, on a structure from that study.", "Counting from the valence-band top, the study from r²SCAN's energies, in the same gap, has (+2/+1) at 0.78 eV; (+1/0) at 0.95 eV. That study's energy at a charge of +1 isn't plain r²SCAN's, whose self-interaction tends to spread a carrier. The trapped hole's energy is taken from its orbital, as calculated in the same structure without that carrier. Not all of that study's levels are settled.", "These further numbers aren't settled. By HSE06's own states, at +2, +1, 0 and −1, the metastable (+1/0) lies 0.55 eV above the valence-band top, and (+2/0) lies 0.95 eV above the valence-band top."]}, "run_times": {"this_property": ["Our DFT code, r²SCAN single point (13 atoms, 4×4×4 k-mesh): 9 s on 4 vCPUs (AMD EPYC).", "Our DFT code, HSE06 single point with band energies (13 atoms, 36 k-points, bands at 4 k-points): 43 s on 16 vCPUs (AMD EPYC).", "Our DFT code, r²SCAN single point with band energies (13 atoms, 108 k-points, bands at 4 k-points): 7 s on 4 vCPUs (AMD EPYC).", "Our DFT code, r²SCAN DFPT Γ-point phonons, permittivity and Born charges with their ground state (13 atoms, 4×4×4 k-mesh, further k-points of its own for the field's response): 19 s on 16 vCPUs (AMD EPYC).", "pydefect, finite-size charge corrections, 33 runs: 2 to 3 s each on 4 vCPUs (AMD EPYC), summing to 77 s.", "Its runs, timed or not, include those on the perfect crystal, and the semilocal search for the defect's structures."]}}